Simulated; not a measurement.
{"formula": "Hf2NbTe", "space_group": "P4/mmm", "property": "relaxed structure and formation energy", "method": {"name": "r²SCAN", "program": "dft", "known_error": "On compounds other than oxides and halides in our tests, it missed measured formation enthalpies by 0.06 eV per atom and volumes by 1.6% on average. Its competing phases and elements may have used any of our builds. Put on one zero, their energies agreed within 0.13 meV per atom in nine of ten, but about one magnetic run in fifty ended in another state."}, "notes": ["A learned potential took the relaxation's first steps, and DFT finished it. No distortion of lower symmetry was looked for, except any that an order of spins or orbitals brings, so the crystal may be unstable against one.", "The values with spin–orbit coupling rest on a further run, with no atom moved. All the others leave it out.", "The hull is built from a list of measured and predicted phases of these elements, in the same method. Most of those were relaxed by a learned potential and then loosely by DFT, which in a few left the potential's cell as it was.", "In our tests the cohesive energies of 22 transition metals missed by 0.4 eV per atom on average, and a compound carries its elements' errors in proportion.", "The states at the Fermi level are averaged over about 0.1 eV.", "The formation energy is relative to hcp Hf, bcc Nb and trigonal Te.", "Our list of phases has no other structure of this formula, so none was compared."], "values": {"formation_energy_eV_per_atom": -0.342, "energy_above_hull_meV_per_atom": 94, "cohesive_energy_eV_per_atom": 5.7, "band_gap_eV": 0.0, "states_at_fermi_level_per_eV_per_atom": 0.64, "unenhanced_sommerfeld_coefficient_mJ_per_K2_per_mol_of_atoms": 1.5, "density_g_per_cm3": 11.52, "volume_Å3_per_atom": 20.81, "magnetic_order": "none", "list_of_orders": [{"order": "parallel spins", "energy_meV_per_magnetic_atom": -0.6}, {"order": "no moments", "energy_meV_per_magnetic_atom": 0}], "formation_energy_with_spin_orbit_eV_per_atom": -0.339, "band_gap_with_spin_orbit_eV": 0.0, "states_at_fermi_level_with_spin_orbit_per_eV_per_atom": 0.65, "dimensions_of_bonding": 3, "is_polar": false, "nearest_neighbours_Å": {"Hf–Nb": 2.99, "Hf–Te": 3.05}, "neighbours": {"Hf": "4 Nb at 2.99 Å, 6 Hf (1 at 2.99, 1 at 3.23 and 4 at 3.66 Å) and 4 Te at 3.05 Å", "Nb": "8 Hf at 2.99 Å and 2 Te at 3.11 Å", "Te": "8 Hf at 3.05 Å and 2 Nb at 3.11 Å"}, "shortest_distances_of_other_pairs_Å": {"Nb–Nb": 3.66}, "lowest_mixture_of_other_formulas": [{"formula": "Hf3Te2", "space_group": "I4/mmm", "share_of_atoms": 0.625, "formation_energy_eV_per_atom": -0.698, "structure_is_from": "the Materials Project"}, {"formula": "Nb", "share_of_atoms": 0.25}, {"formula": "Hf", "share_of_atoms": 0.125}], "energy_above_that_mixture_meV_per_atom": 94}, "structure": {"cell": {"a": 3.658, "c": 6.223}, "sites": [["Hf", "2g", 0, 0, 0.2402], ["Nb", "1c", 0.5, 0.5, 0], ["Te", "1d", 0.5, 0.5, 0.5]], "relaxed_in": "r²SCAN", "before_relaxation": {"source": "a calculated one from the Alexandria database", "space_group": "P4/mmm", "cell": {"a": 3.659, "c": 6.268}, "sites": [["Hf", "2g", 0, 0, 0.239], ["Nb", "1c", 0.5, 0.5, 0], ["Te", "1d", 0.5, 0.5, 0.5]]}}, "notes_on_the_results": {"notes": ["Through its 4 Te, Hf shares a face with 1 Hf, edges with 8 Hf, and corners with 8 Hf (Hf–Te–Hf 116 to 180°). That count leaves out Nb.", "This is the lowest state found from seven collinear starts. The list's distances and energies, per Hf or Nb atom, are from rougher runs with fewer k-points, on the structure relaxed from parallel spins. The differences below zero are too small for those runs to tell, and the lowest had no final run."]}, "run_times": {"relaxation_and_ground_state": ["The learned potential PET-MAD, first guess at the structure, which DFT may not use (4 atoms): 11 s on 4 vCPUs (Intel Xeon).", "r²SCAN single point, 12 runs: from 5 s (4 atoms, 384 k-points, light settings) to 18 s (8 atoms, 250 k-points, spin-polarised, light settings) on 4 vCPUs, summing to 1.9 min.", "r²SCAN relaxation, 2 runs (4 atoms, 432 k-points, spin-polarised, 6 steps): 19 to 20 s each on 4 vCPUs (AMD EPYC).", "r²SCAN relaxation (4 atoms, 2,592 k-points, 6 steps): 16 s on 16 vCPUs (AMD EPYC).", "r²SCAN single point with band energies (4 atoms, 512 k-points, bands at 242 k-points): 12 s on 4 vCPUs (Intel Xeon).", "r²SCAN single point with density of states (4 atoms, 1,728 k-points): 16 s on 4 vCPUs (Intel Xeon).", "r²SCAN+SOC single point with density of states (4 atoms, 1,728 k-points): 18 s on 16 vCPUs (AMD EPYC).", "Together these used 22 vCPU-minutes."]}}